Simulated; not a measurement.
{"title": "C₂H₂(g) → C₂H₂*, at the two atoms of one dimer (bare Ge and bare Ge) on otherwise Cl-covered Ge(001)-2×1", "sort": "addition to dangling bonds", "process": "epitaxy on Ge from the vapour, or its doping, pretreatment or contamination", "equation": "C₂H₂(g) → C₂H₂*", "surface": "Cl-covered Ge(001)-2×1: rows of dimers, eight to a cell. Each dangling bond bears Cl, except at the reacting site. The site is the two atoms of one dimer (Ge and Ge), which are bare. What it costs to uncover a site isn't counted. In the equation, * marks a group on the surface.", "molecules": ["acetylene"], "series": [{"series": "addition to dangling bonds, as the reaction changes (crystal: Ge; face: (001)-2×1; cover of the other sites: Cl; at the two atoms of one dimer (bare Ge and bare Ge))", "what_changes": "the reaction", "here": "C₂H₂(g) → C₂H₂*"}, {"series": "addition to dangling bonds, as the crystal changes (reaction: C₂H₂(g) → C₂H₂*; face: (001)-2×1; cover of the other sites: Cl; site: the two atoms of one dimer)", "what_changes": "the crystal", "here": "Ge, at the two atoms of one dimer (bare Ge and bare Ge)"}, {"series": "addition to dangling bonds, as the cover of the other sites changes (reaction: C₂H₂(g) → C₂H₂*; crystal: Ge; face: (001)-2×1; at the two atoms of one dimer (bare Ge and bare Ge))", "what_changes": "the cover of the other sites", "here": "Cl"}], "method": {"slab": "The slab has 7 atomic layers, and was built at the bulk's r²SCAN+rVV10 lattice constants. Its lowest two layers are held, as is the underside's ending of H. The top's reconstruction and cover were chosen, and weren't tested against others. For this record DFT relaxed all but the 64 held atoms of the slab's 158 (Ge₁₁₂H₃₂Cl₁₄), in a periodic cell of 16.00 by 16.00 Å at 90° (2.56 nm²) that is 25 Å high.", "dft": "Plane-wave PAW DFT in our DFT code, with a cutoff of 510 eV (around which the plane waves fade out), the single k-point (0.25, 0.25), Gaussian smearing of 0.02 eV and a dipole correction. Each gas is one molecule in a box, at the same cutoff. Structures were converged on r²SCAN+rVV10's own forces, to 0.03 eV/Å unless a doubt says otherwise, by our optimiser, in which a learned potential only chooses the next point. Each energy is then a single point with a search for lower electronic states, magnetic ones included. The values in HSE06-D3(BJ), rev-vdW-DF2 and RPBE are such single points on r²SCAN+rVV10's structures, and not those methods' own minima or saddles. RPBE has no dispersion term, so can put a state that dispersion binds, as it does a large adsorbed molecule, far too high.", "search": "Paths were searched with the potential PET-MAD (PET-MAD-S 1.6, learned from r²SCAN without spin), with D3(BJ) added. From 1 choice of reacting atoms it relaxed 95 poses with the bonds half made, tried to climb from 2 of them to saddles, and drove the bonds from 10 other starts, and found 10 paths, repeats included. One of the lowest paths was then tried in DFT. Each saddle has a negative curvature in DFT, and was followed down on both sides. A lower path, or another reaction altogether, may exist. Any barrier between the gas and the path's start wasn't searched for in DFT.", "clusters": "A value “on a cluster” is the slab's in HSE06-D3(BJ), plus the named method's less HSE06-D3(BJ)'s on C2H14Ge9, which is cut from each structure around the reacting atoms, with H on its 12 cut bonds. A gas is its own cluster. Those runs are our DFT code's, all-electron and scalar-relativistic, with the functionals in x2c-TZVPPall with added diffuse functions, and with no counterpoise correction. Whatever the cluster leaves out, such as most of a molecule's binding by dispersion, stays the hybrid's. As a test of the cut, the change from r²SCAN+rVV10 to HSE06-D3(BJ) in the barrier differs by 0.00 eV between cluster and slab, or 0% of that value.", "zero_point_terms": "They are harmonic, from the vibrations of 10 atoms at and around the reacting bonds, with all the others held. Each is for r²SCAN+rVV10's own states, and needn't suit a method whose value is between others.", "warnings": "The optimiser's points go through the program's interface for dynamics, which can warn of a trajectory's energy whenever the search jumps to an unrelated structure. A real change of electronic state at a given structure shows against its single point, and is then listed as a doubt."}, "known_errors": ["This sort of step missed our check against measurements. Against the measured activation energy of acetylene's sticking on Si(001), with zero-point terms added and the lowest of our mechanisms, r²SCAN+rVV10 was 0.50 eV too low (311% of its size). On the same structures the error was 0.48 eV (302%) in HSE06-D3(BJ), 0.41 eV (255%) in rev-vdW-DF2, 0.01 eV (6%) in RPBE. An apparent activation energy of sticking is only a rough measure of the saddle's energy from the gas.", "In 94 random steps of this kind, a second search with two to four times the tries found a path more than 0.1 eV lower, or one with no barrier, in 6, where barriers averaged 1.0 eV. Six slower ones hadn't ended, and neither search can find a mechanism that wasn't among its routes.", "On our structures, mostly of non-metals, VASP's single points repeated 133 of r²SCAN+rVV10's barriers to 0.008 eV on average (1% of their mean size), and 159 reaction energies to 0.012 eV (1%). A finer k-mesh moved such values by under 0.01 eV on average (under 1%), and by 0.17 eV at most.", "Energies are electronic ones, extrapolated to no smearing, with no zero-point, thermal or entropy terms and no spin–orbit coupling. They hold for this slab and coverage, and the slab's size wasn't varied for this case."], "reacting_bonds": {"site_and_mechanism": "one C atom bonds to each site", "bonds_to_form": ["C159–Ge11", "C160–Ge12"]}, "outcome": "One saddle was found on the path.", "values": [{"quantity": "barrier", "definition": "The energy of the saddle less that of the adsorbed complex. The path itself starts 0.06 eV above the latter, and no barrier between those two was calculated.", "eV": {"r²SCAN+rVV10": 0.26, "HSE06-D3(BJ)": 0.34, "rev-vdW-DF2": 0.29, "RPBE": 0.21, "ωB97M-V on a cluster": 0.55}, "agreement": "The slab's 3 methods with dispersion span 0.08 eV, or 31% of r²SCAN+rVV10's value.", "zero_point_term_to_add_eV": {"r²SCAN+rVV10": -0.02}}, {"quantity": "saddle's energy from the gas", "definition": "The energy of the saddle less that of the reactants apart. It's negative where the saddle lies below the gas's level.", "eV": {"r²SCAN+rVV10": -0.63, "HSE06-D3(BJ)": -0.58, "rev-vdW-DF2": -0.49, "RPBE": -0.02, "ωB97M-V on a cluster": -0.33}, "agreement": "The slab's 3 methods with dispersion agree on the sign, and span 0.14 eV, or 22% of r²SCAN+rVV10's value.", "zero_point_term_to_add_eV": {"r²SCAN+rVV10": 0.02}}, {"quantity": "reverse barrier", "definition": "The energy of the saddle less that of the path's end.", "eV": {"r²SCAN+rVV10": 1.63, "HSE06-D3(BJ)": 1.71, "rev-vdW-DF2": 1.31, "RPBE": 1.34, "ωB97M-V on a cluster": 1.8}, "agreement": "The slab's 3 methods with dispersion span 0.40 eV, or 25% of r²SCAN+rVV10's value.", "zero_point_term_to_add_eV": {"r²SCAN+rVV10": -0.11}}, {"quantity": "adsorption energy", "definition": "The energy of the adsorbed complex less that of the reactants apart. It's negative where the gas binds, before it reacts. Only places near the reacting sites were searched.", "eV": {"r²SCAN+rVV10": -0.89, "HSE06-D3(BJ)": -0.92, "rev-vdW-DF2": -0.78, "RPBE": -0.23, "ωB97M-V on a cluster": -0.89}, "agreement": "The slab's 3 methods with dispersion agree on the sign, and span 0.14 eV, or 16% of r²SCAN+rVV10's value. RPBE, without dispersion, has the same sign as r²SCAN+rVV10.", "zero_point_term_to_add_eV": {"r²SCAN+rVV10": 0.03}}, {"quantity": "reaction energy", "definition": "The energy of the path's end less that of the reactants apart. It's negative where the step releases energy. The product is the minimum in which this path ends, and may not be the lowest.", "eV": {"r²SCAN+rVV10": -2.25, "HSE06-D3(BJ)": -2.29, "rev-vdW-DF2": -1.8, "RPBE": -1.36, "ωB97M-V on a cluster": -2.13}, "agreement": "The slab's 3 methods with dispersion agree on the sign, and span 0.49 eV, or 22% of r²SCAN+rVV10's value. RPBE, without dispersion, has the same sign as r²SCAN+rVV10.", "zero_point_term_to_add_eV": {"r²SCAN+rVV10": 0.13}}], "rate_constants": {"about": "log₁₀ of rates in s⁻¹ over one saddle at one site, by harmonic transition-state theory. Each takes its method's energies, and r²SCAN+rVV10's quantum vibrations of the atoms that the zero-point terms cover, with those under 50 cm⁻¹ raised to that. The spread is that of the methods with dispersion. It isn't the whole error, since tunnelling, other paths, anharmonic motion and the other atoms' entropy are left out. None is given where a barrier is too low for the theory, or from a molecule that the method binds by under 3kT. They haven't been checked against measurements, and aren't rates of growth or etching.", "tables": [{"of": "From the gas over the saddle. It's for a free site and an ideal gas at 1 Torr, and holds while adsorbed molecules mostly desorb again. None is given where they would mostly fill the site.", "rates": [{"celsius": 400, "log10_per_second": {"r²SCAN+rVV10": null, "HSE06-D3(BJ)": null, "rev-vdW-DF2": null, "RPBE": 2.4, "ωB97M-V on a cluster": 4.7}}, {"celsius": 500, "log10_per_second": {"r²SCAN+rVV10": null, "HSE06-D3(BJ)": null, "rev-vdW-DF2": null, "RPBE": 2.4, "ωB97M-V on a cluster": 4.4}}]}, {"of": "From the adsorbed complex over the saddle. The molecule can desorb instead, so this doesn't rank gases by how readily they react.", "rates": [{"celsius": 300, "log10_per_second": {"r²SCAN+rVV10": 10.1, "HSE06-D3(BJ)": 9.4, "rev-vdW-DF2": 9.8, "RPBE": 10.5, "ωB97M-V on a cluster": 7.5}, "spread_in_decades": 2.6}, {"celsius": 400, "log10_per_second": {"r²SCAN+rVV10": 10.4, "HSE06-D3(BJ)": 9.8, "rev-vdW-DF2": 10.1, "RPBE": 10.8, "ωB97M-V on a cluster": 8.2}, "spread_in_decades": 2.2}, {"celsius": 500, "log10_per_second": {"r²SCAN+rVV10": 10.6, "HSE06-D3(BJ)": 10.1, "rev-vdW-DF2": 10.4, "RPBE": null, "ωB97M-V on a cluster": 8.7}, "spread_in_decades": 1.9}]}, {"of": "Backwards from the path's end over the saddle.", "rates": [{"celsius": 300, "log10_per_second": {"r²SCAN+rVV10": 0.6, "HSE06-D3(BJ)": -0.1, "rev-vdW-DF2": 3.4, "RPBE": 3.1, "ωB97M-V on a cluster": -0.9}, "spread_in_decades": 4.3}, {"celsius": 400, "log10_per_second": {"r²SCAN+rVV10": 2.7, "HSE06-D3(BJ)": 2.1, "rev-vdW-DF2": 5.1, "RPBE": 4.9, "ωB97M-V on a cluster": 1.4}, "spread_in_decades": 3.7}, {"celsius": 500, "log10_per_second": {"r²SCAN+rVV10": 4.2, "HSE06-D3(BJ)": 3.7, "rev-vdW-DF2": 6.3, "RPBE": 6.1, "ωB97M-V on a cluster": 3.1}, "spread_in_decades": 3.2}]}]}, "states": {"about": "All of these are r²SCAN+rVV10's, unless a key names another method. An atom's number is its place in the cell, and a bonded neighbour is any atom within about 1.3 times the sum of the covalent radii, which at a saddle can be a mere contact. Energies count from the surface before the step, with any arriving gas far away. An imaginary wavenumber is from DFT's curvature along a direction that the optimiser's model gave, so its size is a lower limit. Stiff vibrations are the harmonic ones above 1300 cm⁻¹, of the atoms around the reacting bonds alone. Bader's charges are left out where their basins were doubtful, and on a slab with covalent bonds between like atoms, where their signs can mislead. Löwdin's are on another scale, and are too positive by the electrons that their orbitals miss, as their mean shows. A slab's gap and edges are those of the whole thin slab at its k-points, surface states and underside included, so they aren't the material's own. Those points omit Γ, so they can overstate even the slab's gap, and serve only to compare states. Where a molecule has no bound empty level, its LUMO is a state of its box. The dipole is the whole cell's, and is positive where its positive end is on top.", "in_order": [{"state": "the surface before the step", "is": "a minimum", "bonded_neighbours_Å": {"Ge11": "Ge23 2.43, Ge27 2.44, Ge12 2.53", "Ge12": "Ge11 2.53, Ge28 2.53, Ge24 2.53"}, "loewdin_charges_e": {"Ge11": 0.26, "Ge12": 0.01, "mean of all atoms": 0.03}, "gap_eV": {"r²SCAN+rVV10": 1.1, "HSE06-D3(BJ)": 1.51}, "band_edges_from_the_vacuum_eV": {"r²SCAN+rVV10": {"highest_filled": -6.46, "lowest_empty": -5.36}, "HSE06-D3(BJ)": {"highest_filled": -6.7, "lowest_empty": -5.19}}, "dipole_e_Å": -1.9}, {"state": "the arriving gas", "is": "a molecule of C₂H₂", "stiff_vibrations_per_cm": [2062, 3416, 3518], "bonded_neighbours_Å": {"C159": "H162 1.06, C160 1.20", "C160": "H161 1.06, C159 1.20"}, "loewdin_charges_e": {"C159": -0.16, "C160": -0.16, "mean of all atoms": 0.05}, "homo_lumo_gap_eV": {"r²SCAN+rVV10": 7.35, "HSE06-D3(BJ)": 7.76}}, {"state": "the adsorbed complex", "is": "a minimum off the path, the lowest that was found with the gas whole, which may lie at another site", "energy_eV": -0.89, "lengths_Å": {"C160–Ge11": 2.32, "C159–Ge11": 2.51}, "stiff_vibrations_per_cm": [1942, 3255, 3375], "bonded_neighbours_Å": {"Ge11": "C160 2.32, Ge27 2.47, Ge23 2.48, Ge12 2.60", "C159": "H162 1.07, C160 1.22", "C160": "H161 1.08, C159 1.22, Ge11 2.32"}, "loewdin_charges_e": {"Ge11": 0.28, "C159": -0.04, "C160": -0.12, "mean of all atoms": 0.03}, "gap_eV": {"r²SCAN+rVV10": 1.68, "HSE06-D3(BJ)": 2.07}, "dipole_e_Å": -1.64, "other_bonds_since_the_reactants": "Ge11–C160 formed"}, {"state": "the path's start", "is": "a minimum", "energy_eV": -0.83, "lengths_Å": {"C159–Ge11": 2.38, "C160–Ge12": 3.45}, "other_bonds_since_the_reactants": "Ge11–C160 formed"}, {"state": "the saddle", "is": "a saddle", "energy_eV": -0.63, "lengths_Å": {"C159–Ge11": 2.1, "C160–Ge12": 2.98}, "imaginary_wavenumber_per_cm": 175, "stiff_vibrations_per_cm": [1779, 3198, 3408], "bonded_neighbours_Å": {"Ge11": "C159 2.10, Ge27 2.46, Ge23 2.46, Ge12 2.55", "Ge12": "Ge28 2.50, Ge24 2.51, Ge11 2.55", "C159": "H162 1.08, C160 1.24, Ge11 2.10", "C160": "H161 1.07, C159 1.24"}, "loewdin_charges_e": {"Ge11": 0.29, "Ge12": -0.08, "C159": -0.23, "C160": 0.01, "mean of all atoms": 0.03}, "gap_eV": {"r²SCAN+rVV10": 1.18, "HSE06-D3(BJ)": 1.56}, "dipole_e_Å": -1.53}, {"state": "the path's end", "is": "a minimum", "energy_eV": -2.25, "lengths_Å": {"C159–Ge11": 1.97, "C160–Ge12": 1.97}, "stiff_vibrations_per_cm": [1506, 3131, 3155], "bonded_neighbours_Å": {"Ge11": "C159 1.97, Ge23 2.43, Ge27 2.43, Ge12 2.47", "Ge12": "C160 1.97, Ge28 2.43, Ge24 2.43, Ge11 2.47", "C159": "H162 1.09, C160 1.34, Ge11 1.97", "C160": "H161 1.09, C159 1.34, Ge12 1.97"}, "loewdin_charges_e": {"Ge11": 0.25, "Ge12": 0.26, "C159": -0.28, "C160": -0.28, "mean of all atoms": 0.03}, "gap_eV": {"r²SCAN+rVV10": 1.79, "HSE06-D3(BJ)": 2.19}, "dipole_e_Å": -1.71}]}, "structures": {"about": "Positions in Å of the reacting groups and the atoms that hold them, with the vacuum along +z. The slab is periodic in its plane, so two bonded atoms may be printed a cell apart. The minima and saddles are r²SCAN+rVV10's.", "the path's start": "Ge11 8.96 8.00 15.23; Ge12 11.52 8.00 15.82; Ge23 8.11 6.00 14.07; Ge24 11.89 6.16 14.13; Ge27 8.11 10.00 14.07; Ge28 11.89 9.84 14.13; C159 7.45 8.00 17.08; C160 8.56 8.00 17.59; H161 9.47 7.99 18.14; H162 6.40 8.00 16.84", "the saddle": "Ge11 8.93 8.00 15.22; Ge12 11.42 8.00 15.73; Ge23 8.09 6.00 14.05; Ge24 11.90 6.14 14.12; Ge27 8.09 9.99 14.05; Ge28 11.90 9.86 14.12; C159 8.23 8.00 17.20; C160 9.30 8.01 17.82; H161 10.18 8.03 18.43; H162 7.16 8.00 17.36", "the path's end": "Ge11 8.77 8.00 15.29; Ge12 11.24 8.00 15.29; Ge23 8.07 6.00 14.09; Ge24 11.93 6.00 14.09; Ge27 8.07 10.00 14.09; Ge28 11.93 10.00 14.09; C159 9.34 8.00 17.18; C160 10.67 8.01 17.18; H161 11.30 8.01 18.07; H162 8.71 8.01 18.07"}, "run_times": ["relaxations with the learned potential PET-MAD and D3(BJ) (158 atoms): 47 s on 8 vCPUs (AMD EPYC).", "r²SCAN+rVV10 relaxation in our DFT code, with the learned potential PET-MAD choosing the steps, 5 runs (158 to 162 atoms): 88 to 375 s each on 16 vCPUs (AMD EPYC).", "r²SCAN+rVV10 single point in our DFT code, with a search for lower electronic states, 8 runs (158 to 162 atoms): 208 to 1,459 s each on 16 vCPUs (AMD EPYC, AMD EPYC 9755, Intel Xeon).", "search for the step's paths with the learned potential PET-MAD and D3(BJ) (162 atoms): 3,335 s on 16 vCPUs (Intel Xeon).", "r²SCAN+rVV10 relaxation of a molecule in our DFT code, with the learned potential PET-MAD choosing the steps (4 atoms): 30 s on 8 vCPUs (AMD EPYC).", "r²SCAN+rVV10 single point of a molecule in our DFT code, with a search for lower electronic states (4 atoms): 27 s on 8 vCPUs (AMD EPYC).", "r²SCAN+rVV10 search for saddles and their ends in our DFT code, with the learned potential PET-MAD choosing the steps (162 atoms): 1,396 s on 16 vCPUs (AMD EPYC).", "rev-vdW-DF2 single point of a molecule in our DFT code, with a search for lower electronic states (4 atoms): 10 s on 8 vCPUs (AMD EPYC).", "RPBE single point of a molecule in our DFT code, with a search for lower electronic states (4 atoms): 5 s on 8 vCPUs (AMD EPYC).", "HSE06-D3(BJ) single point of a molecule in our DFT code, with a search for lower electronic states (4 atoms): 11 s on 8 vCPUs (AMD EPYC).", "rev-vdW-DF2 single point in our DFT code, with a search for lower electronic states (158 atoms): 137 s on 16 vCPUs (AMD EPYC).", "RPBE single point in our DFT code, with a search for lower electronic states (158 atoms): 154 s on 16 vCPUs (AMD EPYC).", "HSE06-D3(BJ) single point in our DFT code, with a search for lower electronic states (158 atoms): 36 s on one H200.", "rev-vdW-DF2 single points on 3 structures in our DFT code, with a search for lower electronic states (162 atoms): 1,497 s on 16 vCPUs (Intel Xeon).", "RPBE single points on 3 structures in our DFT code, with a search for lower electronic states (162 atoms): 745 s on 16 vCPUs (Intel Xeon).", "a run of our DFT code that needed more memory (162 atoms): 823 s on 16 vCPUs (Intel Xeon 6975P-C).", "HSE06-D3(BJ) single points on 3 structures in our DFT code, with a search for lower electronic states (162 atoms): 118 s on one H100.", "r²SCAN+rVV10 force constants by finite differences in our DFT code, 4 runs (158 to 162 atoms): 738 to 3,529 s each on 16 vCPUs (AMD EPYC, Intel Xeon).", "r²SCAN+rVV10 force constants by finite differences in our DFT code (4 atoms): 42 s on 8 vCPUs (AMD EPYC).", "single points of a molecule or a capped cluster in HSE06-D3(BJ), ωB97M-V, r²SCAN+rVV10, in a triple-zeta basis, in our DFT code, 2 runs (4 to 21 atoms): 3 to 55 s each on 8 vCPUs (AMD EPYC).", "single points of a molecule or a capped cluster in HSE06-D3(BJ), ωB97M-V, r²SCAN+rVV10, in a triple-zeta basis, in our DFT code, 3 runs (25 atoms): 45 to 46 s each on 16 vCPUs (AMD EPYC 9755, Intel Xeon 6975P-C)."]}